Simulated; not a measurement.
{"title": "A matched pair for the selective deposition of TiO₂: TiCl₄, with no inhibitor, on TiN(100) and on SiOCH", "precursor": "TiCl₄ [titanium tetrachloride]", "series": ["Selective deposition: TiCl₄ [titanium tetrachloride], with no inhibitor, on two surfaces. The first is bare TiN(100), and the second is each member in turn"], "method": "Plane-wave PAW DFT, on periodic slabs. Learned potentials quenched any glass and proposed the poses and paths, and r²SCAN+rVV10 refined the lowest, so it gives the structures, bond lengths and charges. The other functionals' energies are single points on those structures, with hybrids only where the slab has a gap. A lower pose or path may exist, and only a few sorts of first reaction were searched.", "known_errors": "Such calculations failed our test of whether they predict a measured selectivity. A kinetic rule, which we fixed beforehand, turned their energies into a call of growth on one surface, on the other, or with no selectivity. It was right for 22 of 50 published cases (44%), where always saying “no selectivity” is right for 25. Of the 25 selective cases it got 6 and had 3 backwards, and it called 9 of the other 25 selective. Where all the functionals agreed it was right for 19 of 38. On 24 further cases it got 11, as does that same guess. This tests the slabs, the energies and that rule together, and says nothing of any one energy's accuracy. The simpler comparisons of rates that are given here weren't tested themselves, and neither they nor the methods' agreement should be read as a forecast of whether or where a film grows. Each surface is one small, ideal patch, which is taken to stay as it is. A rate is that of the most reactive site that was found, however scarce, so a face with few such sites can seem as reactive as one with many. Steps, grain boundaries, dirt, later reactions, the precursor's decomposition in the gas and the growth of nuclei are left out, so a ratio of first steps' rates isn't a film's selectivity. This method's transition states missed our check against measurements: r²SCAN+rVV10 put 18 of 19, mostly of small molecules on silicon and metals, lower against the gas than experiments do, and was off by 0.38 eV on average (76% of their mean size, or 3.7 decades in a rate at 250 °C), and rev-vdW-DF2 by 0.30 eV (59%). A second check judged r²SCAN+rVV10's mean errors by pass marks that we fixed beforehand. Its measurements are mostly of small molecules, and its desorptions mostly of weakly bound ones, near 200 K. The 55 free-energy barriers to desorption from metals were 22% off, mostly too high, which passes, but is no better than guessing one value for all (rev-vdW-DF2 was 30% off, mostly too low, and misses). Without Au and Ag r²SCAN+rVV10's error is 32%, which would miss. The 31 on bare oxides and graphite were 18% off, which passes (rev-vdW-DF2 was 29% off, and misses). The 20 prefactors of desorption were 1.5 decades off, mostly too high, which only just passes, but is no better than guessing one value for all. The 16 free-energy barriers to a first reaction on metals were 26% off, mostly too low, which misses (rev-vdW-DF2 was 26% off, mostly too low, and misses). The 14 free-energy barriers to a layer's decomposition on metals were 51% off, mostly too high, which misses, and is no better than guessing one value for all (rev-vdW-DF2 was 50% off, and misses). The worst was four times too high, in a perfect layer that left its fragments no free site, and 3 more layers gave no value. The 10 chances that a precursor reacts at a collision were 4.2 decades off, too high in 8, which misses, and is no better than guessing one value for all (rev-vdW-DF2 was 4.0 decades off, too high in 8, and misses). About half of those references are our estimates from the dose that saturates a face, whereas the calculation is for its best site. The 12 chances that H₂ or CH₄ reacts at a collision with a metal were 1.6 decades off, too high in 12, which passes (rev-vdW-DF2 was 1.0 decades off, too high in 10, and passes). The 43 full layers' densities were 27% off, which misses. On metals the outcome was right for 42 of 43 molecules that react on heating, and 18 of 27 that leave whole, which misses. Another 5 of its slowest cases hadn't ended. No rate was checked for a precursor of Mo, Ru or Hf, on a native oxide, or for any precursor on a layer. The SiOCH slab may not be in its lowest form. ", "definitions": "Energies are electronic ones, in eV, with no zero-point term. A binding energy, a top and a reaction energy count from the surface and the molecule apart, and are negative where they lie lower. A reaction's top is its highest saddle, or what stands in for one, and its products may lie higher still. Its barrier is that top above the whole molecule's bound state, as it's given. No barrier was searched between that state and the gas or a path's start, so the desorption barrier is taken as the binding's size. A reaction's values are those of the site where its path was followed, and its product may lie lower at another. A table of the fastest reaction's rates takes each method's own fastest at each temperature. A star marks what is bound to the surface, and ·H a molecule or ligand that has taken up a hydrogen.", "rates": {"about": "Rates are by transition-state theory, from each named method's energies on r²SCAN+rVV10's structures, with a value for each temperature. The spread is the range of the methods' logarithms. rev-vdW-DF2 and optB88-vdW are close kin, so their agreement shows little. Gases are ideal, with their translation, rigid rotation, symmetry number and spin. Calculated vibrations are r²SCAN+rVV10's harmonic ones, of the whole molecule and of the surface's light atoms that it engages. A small imaginary one counts as real, and any under 50 cm⁻¹ is raised to that. Every site is taken to cover 0.2 nm², to match the calculated one, to ignore its neighbours and to trap each molecule that strikes it while it's empty. Desorption follows from that by detailed balance. “At once” marks a constant over kT/h, about 10¹³ s⁻¹, where this theory fails and no spread is given. A reaction's rate is how fast an unreacted site is converted for good, if that were its only reaction. A product can fall back until its by-product leaves, or until a further step uses it up, which is assumed to take a second. Only the time that a site spends unreacted is counted, so a rate can exceed that step's. The rate includes the wait for a molecule, so it can't exceed the collisions, and methods that all reach that limit may still differ on the barrier. Tunnelling, other conformers and a weakly bound molecule's free gliding are left out, so the spread isn't the whole error. These are single steps on an ideal face, and not rates of growth.", "celsius": [150, 250, 350], "pressures_Pa": {"precursor": 10}}, "surfaces": {"TiN(100)": {"is": "bare TiN(100)", "work_function_eV": {"r²SCAN+rVV10": 2.79}}, "SiOCH": {"is": "methylated amorphous SiO₂ (a model of SiOCH), with 2.8 Si–CH₃ and 1.4 OH per nm²", "note": "This is one patch of 1.5 nm² of one glass, whose sites differ from each other and from other patches'. It has strained small rings, and hollows about 5 Å deep. Its methyls are all on top, where a real low-k film also has them inside, and often pores.", "slab's_band_edges_from_the_vacuum_eV": {"r²SCAN+rVV10": {"highest_filled": -7.73, "lowest_empty": -1.43}, "HSE06-D3(BJ)": {"highest_filled": -8.57, "lowest_empty": -1.24}}}}, "precursor_on_the_clean_surfaces": {"TiN(100)": {"cell": "1.16 nm², 104 atoms before the gas, 3×3 k-points and 510 eV", "whole_molecule": {"held_by": "1 bond between its Ti and the face's N and 4 bonds between its Cl and the face's Ti", "shortest_distances_Å": {"its Ti to the face's N": 1.95, "its Cl to the face's Ti": 2.5}, "its_most_stretched_bond": "Ti–Cl, by 10%", "bader_charge_of_the_bound_molecule_e": -0.97, "binding_energy_eV": {"r²SCAN+rVV10": -4.39, "rev-vdW-DF2": -3.84, "optB88-vdW": -4.01, "spread": "0.55 eV (13%)"}, "vibrations": "calculated", "desorption": {"log10_prefactor_per_second_at_250_C": 18.5, "log10_rate_constant_per_second": {"r²SCAN+rVV10": [-32.5, -22.7, -16.1], "rev-vdW-DF2": [-25.9, -17.4, -11.7], "optB88-vdW": [-27.9, -19.0, -13.0], "spread": [6.6, 5.3, 4.4]}}}, "fastest_reaction_by_r²SCAN+rVV10_at_250_C": {"equation": "TiCl₄ → TiCl₃* + Cl*", "doubts": ["Some of these results are doubtful; see the notes after them."], "sort": "scission of its Ti–Cl bond", "lengths_at_its_top_Å": {"Ti–Cl, parting": 3.87}, "bader_charge_of_the_gas's_atoms_at_its_end_e": -1.14, "barrier_eV": {"r²SCAN+rVV10": 1.26, "rev-vdW-DF2": 1.23, "optB88-vdW": 1.2, "spread": "0.06 eV (5%)"}, "top_eV": {"r²SCAN+rVV10": -3.12, "rev-vdW-DF2": -2.61, "optB88-vdW": -2.8, "spread": "0.51 eV (16%)"}, "reaction_energy_eV": {"r²SCAN+rVV10": -3.37, "rev-vdW-DF2": -2.76, "optB88-vdW": -2.97, "spread": "0.61 eV (18%)"}, "vibrations": "calculated", "log10_prefactor_per_second_at_250_C": 13.4, "notes_on_the_results": {"doubts": ["By r²SCAN+rVV10 at 250 °C its product mostly falls back, so its rate rests on the assumed further step, and would be higher if that is quicker."]}}, "log10_rate_of_the_fastest_reaction_per_site_per_second": {"r²SCAN+rVV10": [-10.8, -8.5, -6.9], "rev-vdW-DF2": [-11.6, -9.2, -7.5], "optB88-vdW": [-11.1, -8.7, -7.1], "spread": [0.8, 0.7, 0.6]}}, "SiOCH": {"cell": "1.45 nm², 109 atoms before the gas, 1×1 k-points and 540 eV", "whole_molecule": {"held_by": "1 bond between its Ti and the face's O and 1 hydrogen bond between its Cl and the face's H", "shortest_distances_Å": {"its Ti to the face's O": 2.29, "its Cl to the face's H": 2.37}, "its_most_stretched_bond": "Ti–Cl, by 3%", "bader_charge_of_the_bound_molecule_e": -0.02, "binding_energy_eV": {"r²SCAN+rVV10": -0.58, "rev-vdW-DF2": -0.43, "optB88-vdW": -0.64, "HSE06-D3(BJ)": -0.7, "ωB97M-V": -0.62, "spread": "0.27 eV (47%)"}, "vibrations": "calculated", "desorption": {"log10_prefactor_per_second_at_250_C": 16.8, "log10_rate_constant_per_second": {"r²SCAN+rVV10": [11.1, 12.2, 13.0], "rev-vdW-DF2": [12.9, "at once", "at once"], "optB88-vdW": [10.4, 11.7, 12.5], "HSE06-D3(BJ)": [9.8, 11.1, 12.0], "ωB97M-V": [10.7, 11.9, 12.7], "spread": [3.1, null, null]}}}, "fastest_reaction_by_r²SCAN+rVV10_at_250_C": {"equation": "O–H* + TiCl₄ → O–TiCl₃* + HCl", "sort": "exchange of its Cl with the face's O–H", "lengths_at_its_top_Å": {"O–H, parting": 1.27, "H–Cl, forming": 1.49, "Ti–O, forming": 1.92}, "barrier_eV": {"r²SCAN+rVV10": 0.59, "rev-vdW-DF2": 0.5, "optB88-vdW": 0.55, "HSE06-D3(BJ)": 0.6, "ωB97M-V": 0.72, "spread": "0.22 eV (37%)"}, "top_eV": {"r²SCAN+rVV10": 0.0, "rev-vdW-DF2": 0.06, "optB88-vdW": -0.1, "HSE06-D3(BJ)": -0.1, "ωB97M-V": 0.1, "spread": "0.20 eV"}, "reaction_energy_with_the_by_product_in_the_gas_eV": {"r²SCAN+rVV10": -0.19, "rev-vdW-DF2": -0.18, "optB88-vdW": -0.29, "HSE06-D3(BJ)": -0.36, "ωB97M-V": -0.3, "spread": "0.18 eV (95%)"}, "desorption_barrier_of_the_by_product_eV": {"r²SCAN+rVV10": 0.31, "rev-vdW-DF2": 0.31, "optB88-vdW": 0.4, "HSE06-D3(BJ)": 0.36, "ωB97M-V": 0.31, "spread": "0.09 eV (29%)"}, "vibrations": "calculated", "log10_prefactor_per_second_at_250_C": 12.7}, "log10_rate_of_the_fastest_reaction_per_site_per_second": {"r²SCAN+rVV10": [0.4, 0.3, 0.3], "rev-vdW-DF2": [-0.3, -0.3, -0.2], "optB88-vdW": [1.7, 1.3, 1.1], "HSE06-D3(BJ)": [1.7, 1.3, 1.1], "ωB97M-V": [-0.8, -0.7, -0.6], "spread": [2.5, 2.0, 1.7]}}}, "comparison": {"about": "These are calculated steps on ideal slabs, and no forecast of whether or where a film grows, even where the methods agree. A rule that we built on such steps called 22 of 50 published cases of selective deposition rightly (44%), where always saying “no selectivity” gets 25. What follows comes from the same states as the rates above. The precursor's uptake is how often an empty site gains it for at least a second. Where the bound molecule stays that long, every collision is assumed to count, less any that a calculated saddle before that state turns back. Otherwise it's the collisions times the chance of its likeliest reaction that leaves its central atom there. It has a range where a product can fall back or carry that atom off, or where the whole molecule, if it ignored its neighbours, would fill most sites but leaves within a second, as the further step that uses that state up takes a second or no time. Where r²SCAN+rVV10 has a by-product leave within that second, its calculated exit is the further step, and gives no range.", "log10_of_the_precursor's_uptake_on_TiN(100)_over_that_on_SiOCH": {"r²SCAN+rVV10": [3.8, 3.9, 3.9], "rev-vdW-DF2": [4.5, 4.5, 4.4], "optB88-vdW": [2.6, 2.9, 3.1], "spread": [1.9, 1.6, 1.3]}, "at_250_C": "By r²SCAN+rVV10, on TiN(100) the precursor binds by 4.4 eV and stays, and is assumed to be taken up at every collision, which is an upper limit, as any barrier on its way in is left out. On SiOCH the precursor is taken up by reacting (O–H* + TiCl₄ → O–TiCl₃* + HCl), at about 10^0 s⁻¹. Its calculated uptake is at least tenfold faster on TiN(100) by all 3 methods. It's over 1 s⁻¹ on both by r²SCAN+rVV10 and optB88-vdW."}, "run_times": {"about": "Measured hours of all the calculations that this pair draws on, most of which other records share. A card is a GPU.", "programs": ["dft", "dft", "PET-MAD-S 1.6.0", "simple-dftd3 1.7"], "r²SCAN+rVV10": {"core_hours": 166.1}, "rev-vdW-DF2": {"core_hours": 9.99}, "optB88-vdW": {"core_hours": 10.06}, "HSE06-D3(BJ)": {"core_hours": 0.83, "card_hours": 0.02}, "ωB97M-V": {"core_hours": 2.4, "card_hours": 0.04}, "searches, and other runs": {"core_hours": 64.49, "card_hours": 0.02}}}